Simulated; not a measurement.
{"formula": "La4Al6O15", "space_group": "C2/c", "property": "elastic stiffness", "method": {"name": "r²SCAN, from the stresses under strains of about 1% with the atoms relaxed, at 0 K", "program": "dft", "known_error": "In our tests of r²SCAN on semiconductors and insulators without moments, the bulk modulus was typically 6% from the measured one (167 crystals), and the shear modulus 4%, mostly too high (57)."}, "notes": ["The constants are the independent ones, in Voigt's notation, with x along a and y in the plane of a and b.", "The first three moduli are a polycrystal's, as Hill's means of Reuss's and Voigt's bounds, and they give the sound speeds and the Debye temperature. The hydrostatic bulk modulus is a single crystal's, in the limit of zero pressure. The minimum conductivity is Cahill's estimate of what vibrations alone would carry in the same solid fully disordered, at high temperature, and isn't the crystal's.", "An elastically stable crystal can still have unstable vibrations.", "The remaining notes are on the crystal's structure and ground state.", "The gap in r²SCAN is typically 20 to 30% too narrow, by our tests."], "structure": {"cell": {"a": 12.887, "b": 4.997, "c": 21.026, "beta": 93.5}, "sites": [["La", "8f", 0.1361, 0.2055, 0.3004], ["La", "8f", 0.145, 0.2229, 0.1024], ["Al", "8f", 0.0789, 0.2605, 0.6948], ["Al", "8f", 0.0842, 0.2904, 0.9143], ["Al", "8f", 0.1626, 0.1845, 0.4748], ["O", "4e", 0, 0.8867, 0.25], ["O", "8f", 0.0313, 0.1569, 0.6192], ["O", "8f", 0.0726, 0.3926, 0.1977], ["O", "8f", 0.0792, 0.3591, 0.4206], ["O", "8f", 0.1182, 0.1405, 0.988], ["O", "8f", 0.1791, 0.203, 0.8614], ["O", "8f", 0.1989, 0.1042, 0.7071], ["O", "8f", 0.2065, 0.3126, 0.551]], "relaxed_in": "r²SCAN", "starting_structure": "a calculated one from the Alexandria database"}, "values": {"bulk_modulus_GPa": 86.8, "shear_modulus_GPa": 32.7, "young_modulus_GPa": 87.1, "poisson_ratio": 0.33, "elastically_stable": true, "elastic_constants_GPa": {"C11": 148, "C12": 64.9, "C13": 85.0, "C22": 135, "C23": 60.1, "C33": 114, "C44": 42.8, "C55": 28.8, "C66": 41.7, "C15": -8.6, "C25": -9.3, "C35": -17.7, "C46": 14.3}, "density_g_per_cm3": 4.71, "hydrostatic_bulk_modulus_GPa": 82.8, "bulk_modulus_bounds_GPa": [82.8, 90.8], "shear_modulus_bounds_GPa": [30.2, 35.1], "universal_anisotropy_index": 0.91, "bulk_over_shear_modulus": 2.66, "young_moduli_along_x_y_z_GPa": [79.7, 98.9, 55.6], "linear_compressibilities_along_x_y_z_per_TPa": [1.71, 4.23, 6.14], "longitudinal_sound_speed_km_per_s": 5.26, "transverse_sound_speed_km_per_s": 2.64, "mean_sound_speed_km_per_s": 2.96, "debye_temperature_K": 369, "minimum_lattice_thermal_conductivity_W_per_m_K": 1.0}, "ground_state": {"method": "r²SCAN", "program": "dft", "energy_above_hull_meV_per_atom": 113, "magnetic_order": "none"}, "run_times": {"this_property": ["r²SCAN relaxation in a fixed cell for the elastic constants, 5 runs (50 atoms, 36 k-points): from 94 s to 2.3 min (both of those: 6 steps) on 4 vCPUs, summing to 9.6 min.", "r²SCAN relaxation in a fixed cell for the elastic constants, 2 runs (50 atoms, 36 k-points): 64 s (7 steps) and 69 s (8 steps) on 16 vCPUs (AMD EPYC).", "r²SCAN relaxation in a fixed cell for the elastic constants, 2 runs (50 atoms, 36 k-points, 9 steps): 6 s each on one H100 GPU.", "Together these used 74 vCPU-minutes and 12 s of an H100."]}}